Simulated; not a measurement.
{"formula": "Li4Al3Ge3O12I", "space_group": "P-43n", "property": "pair of antisites", "of": {"defect": "Al and Ge on each other's sites", "charge": 0}, "method": {"name": "r²SCAN supercell, relaxed in a fixed cell", "program": "dft", "known_error": "It wasn't checked against measurement; in our tests larger cells changed it by up to 0.52 eV, and may change it by more where the two atoms aren't neighbours or leave their sites."}, "notes": ["Two nearby atoms of unlike elements, from among Al, Ge and Li, were exchanged in a supercell of 92 atoms that repeats every 12.3 Å, and all atoms were relaxed in the fixed cell.", "Only the neutral defect was calculated, though in a crystal with a gap a charged one may cost less.", "The values leave out spin–orbit coupling.", "The remaining notes are on the crystal's structure and ground state.", "The gap in r²SCAN is typically 20 to 30% too narrow, by our tests.", "With spin–orbit coupling a gap in r²SCAN is usually too narrow, so it needn't be nearer the real one than the gap without."], "caution": "The crystal's structure or ground state is in some doubt; see the notes after the results.", "structure": {"cell": {"a": 8.725}, "sites": [["Li", "8e", 0.1897, 0.1897, 0.1897], ["Al", "6c", 0.25, 0.5, 0], ["Ge", "6d", 0.25, 0, 0.5], ["O", "24i", 0.0926, 0.3602, 0.6404], ["I", "2a", 0, 0, 0]], "relaxed_in": "r²SCAN", "starting_structure": "a calculated one from the Materials Project"}, "values": {"energy_to_exchange_two_nearby_atoms_eV": 0.76}, "ground_state": {"method": "r²SCAN", "program": "dft", "energy_above_hull_meV_per_atom": 0, "magnetic_order": "none"}, "notes_on_the_results": {"notes": ["The cheapest pair is Al–Ge (3.08 Å), whose exchange takes 0.76 eV.", "The mean distance to the atoms that were nearest to each site goes from 1.75 to 1.75 Å with Ge on Al's site (4 O) and from 1.75 to 1.76 Å with Al on Ge's site (4 O).", "The crystal's gap in r²SCAN is 3.91 eV, and the swap leaves no level deep in it, and no free electrons or holes.", "A learned potential (PET-OMat) gave DFT its first guess, and found no other low minimum by pushing the atoms around this pair, leaving aside any in which it goes back. Further pairs were relaxed only with that potential, which puts Al–Li (3.22 Å) and Ge–Li (3.22 Å) higher, though it can misrank them.", "The remaining notes are on the crystal's structure and ground state.", "The competing phase LiI in space group P6_3mc has its ions in tetrahedra, and isn't the usual form, which is rock salt.", "The ground state's band edges weren't searched for again with spin–orbit coupling, so its gap with that may be too wide."]}, "run_times": {"this_property": ["The learned potential PET-OMat, relaxations of a supercell with an antisite pair (92 atoms, 3 defect positions): 71 s on 16 vCPUs (AMD EPYC).", "r²SCAN relaxation in a fixed cell, 2 runs (92 atoms, 2×2×2 k-mesh): 28 s (5 steps) and 41 s (4 steps) on 16 vCPUs (AMD EPYC).", "r²SCAN single point, 3 runs (92 atoms): from 43 s to 49 s (both of those: 2×2×2 k-mesh, spin-polarised) on 16 vCPUs (AMD EPYC), summing to 2.3 min.", "r²SCAN single point, 2 runs (46 atoms): 20 s (16 k-points) and 22 s (32 k-points) on 4 vCPUs (AMD EPYC).", "Together these used 77 vCPU-minutes.", "Its runs, timed or not, include those on the perfect crystal."]}}